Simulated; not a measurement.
{"formula": "MgHgSn2P4", "space_group": "I-4", "property": "dielectric response", "method": {"name": "r²SCAN perturbation theory for the field, and r²SCAN+rVV10 finite displacements for the vibrations, at 0 K", "program": "dft", "known_error": "In our tests against measurements, in r²SCAN, electronic permittivities of main-group and closed-shell compounds were typically 4% too high (65 crystals), and static ones under 20 were 4% off (85, mostly measured at room temperature)."}, "notes": ["In our tests on crystals that have gaps under 1.5 eV and no Pb or Bi, the electronic permittivity was up to 40% off.", "The indices and the reflectance, at normal incidence, hold well below the gap and above the vibrations, and the polarisability is by Clausius and Mossotti's relation. A single permittivity is a mean over directions, and the single index and the reflectance follow from the mean electronic permittivity. The principal indices are listed lowest first, and the birefringence is their spread.", "Tensors have x along a and y in the plane of a and b, and a Born tensor is that of the atom at its site's listed position, with a row for each direction of the field. An element's sites are numbered in the structure's order.", "The listed frequencies are harmonic, at Γ and transverse, with each degenerate set given once. Stability away from Γ wasn't calculated.", "The static permittivity is for a cell that keeps its shape, so it leaves out any part from a piezoelectric strain.", "The values leave out spin–orbit coupling.", "The remaining notes are on the crystal's structure and ground state.", "Without spin–orbit coupling, a narrow gap in r²SCAN+rVV10 of a compound of Sb, Te, Hg or Tl can be too wide as well as too narrow."], "caution": "Some of these results are doubtful; see the notes after them.", "structure": {"cell": {"a": 5.889, "c": 11.505}, "sites": [["Mg", "2a", 0, 0, 0], ["Hg", "2c", 0, 0.5, 0.25], ["Sn", "2b", 0, 0, 0.5], ["Sn", "2d", 0, 0.5, 0.75], ["P", "8g", 0.2457, 0.2527, 0.6237]], "relaxed_in": "r²SCAN+rVV10", "starting_structure": "a calculated one from the Open Quantum Materials Database"}, "values": {"static_permittivity": 13.8, "electronic_permittivity": 10.5, "ionic_permittivity": 3.3, "refractive_index": 3.24, "principal_refractive_indices": [3.237, 3.237, 3.238], "birefringence": 0.001, "reflectance_below_the_gap": 0.279, "electronic_polarisability_Å3_per_formula_unit": 36.2, "static_permittivity_tensor": [[13.9, 0, 0], [0, 13.9, 0], [0, 0, 13.6]], "electronic_permittivity_tensor": [[10.5, 0, 0], [0, 10.5, 0], [0, 0, 10.5]], "born_charges_e": [{"site": "Mg", "mean": 1.86, "tensor": [[1.93, 0.09, 0], [-0.09, 1.93, 0], [0, 0, 1.71]]}, {"site": "Hg", "mean": 2.32, "tensor": [[2.44, -0.12, 0], [0.12, 2.44, 0], [0, 0, 2.09]]}, {"site": "Sn1", "mean": 2.7, "tensor": [[2.44, -0.05, 0], [0.05, 2.44, 0], [0, 0, 3.21]]}, {"site": "Sn2", "mean": 2.68, "tensor": [[2.78, 0.67, 0], [-0.67, 2.78, 0], [0, 0, 2.48]]}, {"site": "P", "mean": -2.39, "tensor": [[-2.27, -0.04, 0.16], [0.26, -2.53, -0.19], [-0.02, -0.1, -2.37]]}], "infrared_active_frequencies_cm-1": [51, 53, 101, 115, 187, 196, 288, 298, 335, 348, 355, 371], "permittivity_that_each_adds": [0.47, 0.07, 0.05, 0.06, 0.1, 0.14, 0.81, 0.51, 0.34, 0.17, 0.5, 0.08], "other_optical_frequencies_cm-1": [283, 298, 327], "highest_polar_longitudinal_frequency_cm-1": 380}, "ground_state": {"method": "r²SCAN+rVV10", "program": "dft", "energy_above_hull_meV_per_atom": 43, "magnetic_order": "none"}, "notes_on_the_results": {"notes": ["The least direct gap is only 0.98 eV in r²SCAN, whose gaps are usually too narrow, so the electronic permittivity and the figures that follow from it may be too large. In our tests r²SCAN's ε∞ was 7% above measurement in GaAs, but 29% in Cu₂O, whose band edge has d states.", "Of the 3.30 that the ions add to the mean permittivity, 0.81 comes from the vibration at 288 cm⁻¹ (kinetic energy 74% P and 17% Sn), 0.51 from that at 298 cm⁻¹ (70% P, 16% Mg and 12% Sn) and 0.50 from that at 355 cm⁻¹ (55% P and 42% Mg). The lowest vibration that adds 0.1 or more is at 51 cm⁻¹ (50% Hg, 27% Sn and 16% P), and adds 0.47. The polar vibrations' mean frequency, weighted by what each adds and taken over inverse squares, is 116 cm⁻¹.", "The lowest optical vibration's kinetic energy is 50% Hg, 27% Sn and 16% P, and the highest one's 65% P and 34% Mg."]}, "run_times": {"this_property": ["r²SCAN+rVV10 finite-difference Γ-point phonons with their ground state (8 atoms, 128 k-points): 4.2 min on 16 vCPUs (Intel Xeon).", "r²SCAN DFPT permittivity and Born charges with their ground state (8 atoms, 128 k-points, 9×9×9 k-mesh for the density and further k-points of its own for the field's response): 1.8 min on 16 vCPUs (Intel Xeon).", "Together these used 96 vCPU-minutes."]}}